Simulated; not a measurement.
{"material": "amorphous Si₆₀B₄₀ oxynitride with 50% N", "nominal_atomic_percent": {"B": 16.39, "N": 29.51, "O": 29.51, "Si": 24.59}, "how_its_cells_were_made": "The learned potential PET-MAD-S 1.6 cooled 6 melts of about 100 atoms (starting temperature 3700 to 4400 K) at 100 to 120 K/ps, with its pressure corrected to DFT's, to 45% of their starting temperature, and then to 300 K in a few ps. VASP, in r²SCAN+rVV10 without spin, then relaxed each glass's atoms and volume at 0 K. Springs kept the hot anions from pairing. So fast a quench leaves more disorder than a real glass has, and the composition may really crystallise or unmix.", "caution": "Some of these results are doubtful; see the notes after them.", "cell": "Number 3 of 6. One cell's values scatter about the glass's.", "atoms_in_the_cell": {"B": 16, "N": 30, "O": 29, "Si": 25}, "structure": {"method": "A learned potential's quench, last relaxed in r²SCAN+rVV10 by our DFT code.", "cubic_cell_side_angstrom": 10.488, "positions_angstrom": {"B": [[9.13, 9.08, 0.62], [4.16, 5.49, 5.2], [9.07, 1.72, 5.98], [6.56, 9.01, 6.28], [0.65, 6.18, 1.82], [4.13, 1.27, 9.23], [1.18, 5.32, 10.14], [7.16, 7.63, 4.22], [5.12, 7.02, 6.97], [6.1, 0.87, 0.1], [2.74, 6.12, 3.15], [3.97, 8.06, 5.22], [9.24, 6.98, 3.35], [7.2, 5.39, 2.98], [2.6, 9.25, 4.92], [5.9, 3.93, 9.88]], "N": [[7.8, 6.64, 3.49], [4.49, 6.84, 5.69], [1.27, 9.34, 2.22], [3.6, 9.3, 5.97], [1.25, 9.63, 4.97], [2.99, 8.35, 8.53], [1.83, 0.4, 7.4], [6.89, 10.35, 6.68], [5.89, 2.65, 2.74], [8.1, 4.25, 2.88], [3.33, 5.39, 4.04], [10.48, 1.51, 5.64], [5.51, 7.88, 9.88], [7.21, 0.92, 9.61], [7.11, 6.21, 9.01], [1.59, 3.98, 10.3], [3.27, 2.39, 8.86], [8.71, 1.88, 7.42], [6.55, 3.66, 0.59], [9.68, 10.34, 0.39], [3.59, 3.31, 1.41], [6.06, 8.07, 7.27], [10.19, 6.01, 2.9], [4.23, 10.41, 8.76], [4.64, 4.81, 10.19], [1.42, 1.51, 1.12], [6.73, 8.58, 4.95], [9.68, 2.46, 10.01], [6.06, 2.13, 6.67], [2.05, 6.66, 2.05]], "O": [[8.12, 1.61, 5.0], [8.27, 8.74, 8.7], [0.36, 7.92, 8.07], [3.79, 0.85, 2.53], [1.2, 8.18, 10.48], [6.15, 0.31, 1.36], [8.31, 1.74, 1.58], [7.16, 4.83, 6.59], [3.22, 8.32, 4.05], [2.27, 2.79, 6.08], [3.54, 8.87, 0.75], [0.71, 2.93, 7.97], [1.96, 2.31, 3.62], [10.47, 3.52, 1.95], [4.7, 6.11, 7.93], [10.07, 0.3, 3.05], [4.94, 1.54, 10.29], [6.09, 3.66, 8.56], [4.71, 4.38, 5.88], [5.87, 5.3, 2.56], [9.73, 9.61, 6.68], [0.27, 5.84, 0.55], [8.79, 6.87, 6.99], [1.79, 6.02, 9.15], [5.82, 0.48, 4.14], [8.67, 8.0, 0.95], [0.03, 3.86, 4.52], [9.65, 8.22, 3.78], [9.19, 4.52, 8.24]], "Si": [[1.58, 7.62, 9.02], [2.15, 8.26, 1.32], [4.14, 8.9, 9.71], [5.39, 6.18, 9.41], [3.26, 3.64, 10.2], [2.71, 2.02, 2.22], [9.38, 8.29, 7.56], [7.39, 3.0, 1.95], [5.89, 3.81, 6.87], [6.87, 7.91, 8.79], [9.65, 2.96, 8.37], [6.62, 1.05, 5.42], [7.13, 1.18, 7.81], [0.56, 0.03, 6.26], [1.08, 2.66, 4.94], [2.06, 2.15, 7.59], [8.66, 1.21, 0.07], [5.19, 3.95, 1.77], [0.26, 9.39, 3.6], [3.14, 9.76, 7.56], [5.4, 1.04, 2.68], [9.8, 4.36, 3.14], [8.07, 5.57, 7.72], [0.42, 0.21, 1.61], [0.51, 2.89, 0.56]]}}, "density": {"method": "The volume that VASP's r²SCAN+rVV10 gave after the learned potential's quench.", "known_error": "It was 4% from the measured density (root mean square) in 45 oxide glasses and dense films.", "g_per_cm3": 2.53}, "thermal_conductivity": {"method": "Calculated by the harmonic theory of Allen and Feldman, in r²SCAN+rVV10 without spin, by our plane-wave PAW DFT code. That relaxed the cell's atoms again at its volume, to 0.003 eV/Å, and found its force constants by perturbation theory, at 500 eV and Γ. They were interpolated to 4×4×4 wavevectors, with the long-ranged forces of the Born charges. A mode's diffusivity sums its couplings to the others by the heat flux, and we gave that sum's delta function a Gaussian's standard deviation of 1.9 meV, which is four spacings of the lower half of the modes. The modes have Bose–Einstein statistics, and the structure is frozen at every temperature. Anharmonicity, the long free paths of sound waves, any electrons' heat and a film's interfaces are left out.", "known_error": "It usually reads low, and it failed its check on films. For about 55 bulk oxide glasses at room temperature, it gave a median 0.8 of the measured value, and 0.65 to 1.1 for eight in ten. About a quarter of those were measured as diffusivities, which we multiplied by our own heat capacities. For 19 oxide and nitride films the median was 0.8 too, but that range was 0.5 to 1.6, and it predicted the changes between one laboratory's films no better than assuming none. In–Zn and In–Ga–Zn oxides read 0.45 to 0.75, and no oxide of Hf or Zr could be checked. Other temperatures are nearly unchecked, and the cold values can be much lower still, as Si₃N₄'s was at 100 K.", "at_300_k_w_per_m_k": 0.994, "along_x_y_and_z_at_300_k_w_per_m_k": [1.06, 0.955, 0.968], "by_temperature_w_per_m_k": {"100 K": 0.392, "150 K": 0.604, "200 K": 0.769, "250 K": 0.896, "300 K": 0.994, "400 K": 1.13, "500 K": 1.22, "600 K": 1.28}}, "dielectric_response": {"method": "Perturbation theory in r²SCAN+rVV10 by our DFT code, on a shifted 2×2×2 mesh, with the ions' part from the harmonic modes at Γ. One soft mode can dominate that part in a cell.", "known_error": "These weren't themselves checked against measurements. In 356 oxide cells both constants were a median 2% above those of a method in VASP, whose static constant erred by about 25% against measured oxides. That one was 1.6 to 1.8 times too high for five of nine films with much La or Zr, and only 0.4 to 0.6 of the four highest measured constants, those of Nb₂O₅, SrTa₂O₆, LaLuO₃ and a bismuth borate.", "electronic_dielectric_constant": 3.05, "static_dielectric_constant": 5.65, "mean_born_charges_e": {"B": 2.06, "N": -2.1, "O": -1.77, "Si": 3.25}}, "notes_on_the_results": {"caution": ["In this cell, as last relaxed in r²SCAN+rVV10 by our DFT code, boron has only two neighbours within 2 Å at 3 of 16 sites. The learned potential's fast quench often leaves such atoms, which a real glass needn't have. In r²SCAN+rVV10, cells with them typically have a harmonic mode at 1,800 to 2,100 cm⁻¹, which cells without them lack."]}, "run_times": ["r²SCAN+rVV10 relaxation, perturbation theory with a field and Allen–Feldman sums in our DFT code (100 atoms): 305 s on 16 vCPUs (AMD EPYC)."]}